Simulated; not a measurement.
{"step": "Ru(cod)(CO)3* → Ru(cod)(CO)2* + CO*", "covered_by": "NH*, 12 in the cell, or 7.5 a nm²", "abbreviations": {"cod": "1,5-cyclooctadiene, C8H12"}, "face": "Ru(0001)", "about": "Part of a network of reactions for the thermal atomic layer deposition of Ru on itself. The slab was cut from the crystal at rev-vdW-DF2's lattice (a = 2.711, c = 4.276 Å), and is 6.4 Å thick, with its lowest 50% of atoms held. In rev-vdW-DF2's tests of this slab with Cl, CO and an adatom, a finer k-mesh than the energies' moved an energy of adsorption by up to 0.01 eV (0.5%), a wider cell (where the site was the same) by 0.01 eV (0.6%), and more held layers by 0.07 eV (3.3%), where the percentages are of those energies' mean size.", "method": "Plane-wave PAW DFT in our DFT code. rev-vdW-DF2 made the structures and vibrations, from starts that learned potentials proposed, and r²SCAN+rVV10, optB88-vdW and RPBE are single points on those structures. optB88-vdW is close kin to rev-vdW-DF2, so their agreement shows little. RPBE has no dispersion, so it binds large fragments too weakly, to the slab and to each other. A star marks what is adsorbed. Energies are electronic, with no zero-point energy unless they say so. PET-MAD ran with D3 dispersion. The slab is Ru100, with its lowest 50 atoms held, in a cell of 1.59 nm² by 25 Å, with a dipole correction. Its k-mesh is 2×2 shifted for structures and 3×3 shifted for energies, which are extrapolated from a Gaussian smearing of 0.2 eV. Each energy had a search for lower electronic states. rev-vdW-DF2's also tested for a magnet, and the other methods have spin only where it found one. In a bond or a structure the slab's atoms are marked (s) and the layer's (l), and z is from the slab's highest atom under the layer alone. Atoms count as bonded within 1.22 times the sum of their covalent radii plus 0.1 Å, and hollows of different stacking aren't told apart. Wavenumbers are with the slab held still, so by the reduced mass the stretch of a bond to one of its atoms is too low, by up to about half where that atom is much the lighter. The layer is held still too, so the stretch of a heavy atom's bond to one of its light atoms can be several times too low. The layer's copies are spectators, and whatever the equation names is added to them. Every structure has that same count, which stay whole on the slab but are arranged anew, and its energy is taken against the layer alone, as its own search arranged it, which needn't be the lowest way. What is added can squeeze the spectators into the rest of a small cell, which can cost more than on a wide face at this coverage. Only a metal atom that is added, bare or in a complex, may bond to spectators, and not if one of its ligands is their like. Any other bond to one counts as another species, and so as another step. Whether such a layer would form, or last at a process's temperature, isn't tested here. Each reactant and product is at its lowest found, in a cell of its own with the whole layer. But Ru(cod)(CO)3* was sought by landing the free molecule, so a lower form may lie behind a barrier. A path may pass through such a form, and the values still count from the given one.", "the_layer_alone_in_rev-vdW-DF2": {"copies_by_their_bonds": {"N to 3 Ru": 12}}, "search": "The learned potential PET-MAD began 18 scans and 40 guesses with the bonds half made, tried tops in 80 further arrangements of the spectators, and refined the lowest. DFT tried 2 of its lowest paths, and a lower one may exist. Moves between sites, of the spectators too, are taken to be faster than the step.", "known_errors": ["Against 15 barriers of small molecules on Ru, Rh, Ir and NiAl, derived from measurements (three are those of functionals that match molecular beams, one of them RPBE), the mean absolute error was 0.41 eV (46% of the mean size) in rev-vdW-DF2, 0.50 (55%) in r²SCAN+rVV10, 0.35 (39%) in optB88-vdW and 0.16 (18%) in RPBE. On average rev-vdW-DF2 put the 7 from the gas 0.56 eV (77%) too low, the 5 splittings on the surface 0.29 eV (31%) too low and the 3 recombinations 0.28 eV (22%) too high. In rev-vdW-DF2, 29 differences between them of over 0.2 eV (0.87 on average) were 58% off, and 86% had the right sign. So rev-vdW-DF2 missed our pass mark (0.2 eV and 25%, with differences under 50% off and 85% right in sign). RPBE met it. Trends between faces are barely tested. No measured case had a halogen, a precursor or a large ligand, or was on Mo or a silicide.", "In all 26 whole reactions that were checked against tabulated enthalpies (of metal halides, carbonyls and RuO₄), all four methods put the way from the gaseous precursor to the film too far uphill, by a mean 1.6 to 1.9 eV a molecule (47% to 57% of the mean size). Their spread doesn't show this error, and how it's shared among the steps is unknown.", "That check is of clean faces. Among spectators only two values were checked, water's binding among O on Ru and CO's barrier to burning among O on Rh (with 0.44 of a layer, against the measured 0.5), and the mean absolute error was 0.18 eV (20% of the mean size) in rev-vdW-DF2, 0.33 (37%) in r²SCAN+rVV10, 0.18 (21%) in optB88-vdW and 0.27 (30%) in RPBE. These are too few for a pass.", "A lower arrangement may exist. A fragment that is no step's reactant has seldom had such a start.", "Of 161 random states and tops on covered faces, a search twice as long from another seed found one lower by over 0.1 eV for 29 (18%), by 1.12 eV at most, and only a higher one for 25. It found one for 1 of the 2 that had none.", "In 14 random cases with no spin in the narrower cells, VASP's r²SCAN+rVV10 gave the saddles' heights over their two ends within 0.008 eV of this program's on average (1.0% of their mean size), and 0.04 eV at worst."], "outcome": "The top is a saddle that was converged on DFT's forces, with a negative curvature along its mode. DFT relaxations from its two sides gave the structures before and after it. Those could stop at 0.05 eV/Å, so either may be a shelf and no true minimum.", "top_above_the_reactants_eV": {"covered": {"rev-vdW-DF2": 0.09, "r²SCAN+rVV10": 0.12, "optB88-vdW": 0.04, "RPBE": 0.01, "range": "0.11 eV, of values near zero (0.08 eV without RPBE)"}, "clean": {"rev-vdW-DF2": 0.06, "r²SCAN+rVV10": 0.07, "optB88-vdW": -0.02, "RPBE": -0.11}}, "top_above_the_free_molecule_eV": {"covered": {"rev-vdW-DF2": -3.08, "r²SCAN+rVV10": -3.77, "optB88-vdW": -2.91, "RPBE": 0.15, "range": "3.92 eV, 158% of their mean size (0.86 eV without RPBE)", "signs": "differ, but only by RPBE's"}, "clean": {"rev-vdW-DF2": -4.05, "r²SCAN+rVV10": -4.71, "optB88-vdW": -3.96, "RPBE": -1.45}}, "rise_of_the_top_from_the_clean_face_eV": {"rev-vdW-DF2": 0.97, "r²SCAN+rVV10": 0.94, "optB88-vdW": 1.05, "RPBE": 1.6, "range": "0.66 eV, 58% of their mean size (0.11 eV without RPBE)", "signs": "agree"}, "entrance": "PET-MAD pressed the molecule through the layer onto the slab and lifted it off in several ways, and DFT relaxed only the highest point of the lowest one or two, with the height of its centre held and springs that keep its bonds from stretching far, which can raise it. A point whose layer then moved by over 0.8 Å is passed over, so the easiest way in may be lower. It lay 3.4 Å from the slab, and at -0.47 eV against the free molecule in rev-vdW-DF2. So no clear barrier over the gas was seen, but the potential may hide one further in.", "rates": {"about": "By transition-state theory, at kT/h over the highest in free energy of the top and the two sides, with no tunnelling, diffusion or count of equivalent paths. Where two fragments meet, a constant is per site, and is to be multiplied by both coverages. The adsorbate's atoms vibrate harmonically on a rigid slab, with imaginary modes and those under 50 cm⁻¹ raised to that, which understates the entropy of what is loosely bound. They leave out the layer's own vibrations and the entropy of its arrangements. The products apart have no energy here, so no rise to them is counted.", "°C": [200, 300, 400], "forward": {"rev-vdW-DF2_zero_point_change_to_the_top_eV": -0.01, "rev-vdW-DF2_prefactor_over_the_top_at_300_°C_per_s": "5.7e+12", "log10_rate_constant_per_s": {"rev-vdW-DF2": [11.9, 12.1, 12.2], "r²SCAN+rVV10": [11.6, 11.8, 12.0], "optB88-vdW": [12.5, 12.5, 12.6], "RPBE": [12.7, 12.8, 12.8], "range": [1.1, 1.0, 0.8], "range_without_RPBE": [0.9, 0.7, 0.6]}}, "from_the_gas": {"about": "Of an ideal gas that is trapped at every collision, and then either leaves or takes this step, on 15 sites a nm². It assumes a free way to where the path begins, which may be a ready hole in the layer, so the real chance may be orders of magnitude lower.", "collisions_per_site_and_s_at_10_Pa": [4700.0, 4300.0, 4000.0], "log10_chance_per_collision_if_the_way_in_is_free": {"rev-vdW-DF2": [0.0, 0.0, 0.0], "r²SCAN+rVV10": [0.0, 0.0, 0.0], "optB88-vdW": [0.0, 0.0, 0.0], "RPBE": [-10.0, -9.7, -9.4], "range": [10.0, 9.7, 9.4], "range_without_RPBE": [0.0, 0.0, 0.0]}}}, "in_rev-vdW-DF2": {"apart": {"Ru(cod)(CO)3*": "Ru to 3 Ru; C to 3 Ru (×3); O to 1 Ru (×2)"}, "along_the_path": {"before": {"eV_against_the_top_on_the_structures_mesh": -0.07, "parting_Ru1–C22_Å": 2.48, "bonded": "Ru to 3 Ru; C to 3 Ru (×3); O to 1 Ru (×3)"}, "top": {"eV_against_the_top_on_the_structures_mesh": 0.0, "parting_Ru1–C22_Å": 2.91, "bonded": "Ru to 3 Ru; C to 3 Ru (×3); O to 1 Ru (×2)"}, "after": {"eV_against_the_top_on_the_structures_mesh": -0.55, "parting_Ru1–C22_Å": 4.38, "bonded": "Ru to 3 Ru; C to 3 Ru (×3); O to 1 Ru (×2)"}}, "at_the_top": {"bonds_to_the_slab_Å": {"Ru1–Ru(s)": [2.74, 2.81, 2.84], "C22–Ru(s)": [2.01, 2.05, 2.36], "C24–Ru(s)": [2.09, 2.25, 2.33], "O25–Ru(s)": [2.25], "C26–Ru(s)": [2.15, 2.25, 2.38], "O27–Ru(s)": [2.19]}, "own_bonds_Å": {"Ru1–C2": 2.25, "Ru1–C4": 2.24, "C2–C4": 1.41, "C4–C6": 1.52, "C6–C9": 1.54, "Ru1–C12": 2.21, "C9–C12": 1.51, "Ru1–C14": 2.23, "C12–C14": 1.41, "C14–C16": 1.52, "C2–C19": 1.51, "C16–C19": 1.55, "C22–O23": 1.21, "Ru1–C24": 2.06, "C24–O25": 1.25, "Ru1–C26": 1.92, "C26–O27": 1.25}, "bader_charge_e": -1.45, "bader_charges_e": {"Ru1": 0.64, "C2": -0.12, "C4": -0.11, "C6": 0.06, "C9": 0.06, "C12": -0.09, "C14": -0.11, "C16": 0.06, "C19": 0.06, "C22": 0.56, "O23": -1.12, "C24": 0.4, "O25": -1.1, "C26": 0.44, "O27": -1.1}, "work_function_eV": {"the_layer_alone": 3.21, "with_it": 3.47}, "wavenumbers_cm-1": "58i 65 66 86 98 115 131 158 171 178 202 206 238 258 272 288 299 314 326 356 360 390 394 418 429 442 451 466 495 504 551 590 676 682 764 779 811 826 841 851 871 957 962 969 982 999 1056 1078 1143 1165 1175 1198 1215 1225 1279 1283 1313 1319 1350 1355 1408 1414 1421 1428 1435 1456 1460 1468 1607 2873 2884 2939 2946 2958 2972 2980 2998 3011 3013 3052 3064", "to_the_nearest_spectators_Å": ["H5–H(l) 2.07", "H3–H(l) 2.44", "C26–N(l) 2.77"], "structure_Å": "Ru1 0.00 0.00 2.32; C2 -0.94 -1.69 3.47; H3 -1.18 -2.43 2.70; C4 -1.77 -0.56 3.56; H5 -2.59 -0.49 2.85; C6 -1.94 0.28 4.82; H7 -2.98 0.62 4.88; H8 -1.76 -0.34 5.71; C9 -1.01 1.51 4.83; H10 -0.82 1.84 5.87; H11 -1.53 2.34 4.33; C12 0.29 1.26 4.11; H13 0.84 2.16 3.80; C14 1.07 0.09 4.28; H15 2.12 0.17 4.00; C16 0.76 -1.03 5.25; H17 0.25 -0.62 6.13; H18 1.71 -1.45 5.61; C19 -0.08 -2.17 4.62; H20 -0.72 -2.64 5.39; H21 0.60 -2.95 4.25; C22 1.93 -1.96 1.36; O23 2.02 -2.15 2.56; C24 1.67 0.96 1.57; O25 2.61 1.62 2.06; C26 -1.33 1.19 1.60; O27 -2.32 1.84 2.00; Ru(s) -1.17 -0.45 -0.12; Ru(s) 1.56 -0.45 0.03; Ru(s) 0.14 1.85 0.17; Ru(s) 0.20 -2.77 -0.03; Ru(s) 2.95 -2.80 -0.15; Ru(s) 2.92 1.94 -0.14; Ru(s) -2.54 1.87 -0.18; H(l) -3.86 -1.99 2.21; H(l) -2.62 -4.34 2.20; N(l) 0.17 3.51 1.29"}}, "notes": ["On the clean face, the saddle's mode hardly changes the reacting Ru–O distance, so it's mainly another motion, such as a turn, a slide or an approach to the slab.", "Where a top lies below the reactants or the products, the barrier is only the rise to the higher of those.", "In RPBE the reactant lies above the free molecule at this structure, so barriers and rates from that state mean little there."], "doubts": ["Some of these results are doubtful; see the notes after them."], "notes_on_the_results": {"doubts": ["On PET-MAD 6 of 56 starts of Ru(cod)(CO)3* broke up, so it may split where it reaches the slab, as most of those starts put it in a ready hole in the layer. Its state is only the lowest that stayed whole.", "Ru(cod)(CO)3* on the clean face has a ligand that touches its Ru only by another atom than the usual C, which is 2.65 Å away.", "Ru(cod)(CO)3* on the clean face has a ligand that touches its Ru only by another atom than the usual C, which is 2.76 Å away."]}, "run_times": ["a search for a fragment's layers with the learned potential PET-MAD (162 atoms): 2,599 s on 16 vCPUs (AMD EPYC).", "anneals by molecular dynamics, and relaxations with a learned potential, and not DFT (124 atoms): 93 s on one shared H100.", "relaxations with a learned potential, and not DFT (124 atoms): 1 s on one shared H100.", "rev-vdW-DF2 relaxation of a slab in our DFT code, 4 runs (124 atoms): 105 to 121 s each on 16 vCPUs (AMD EPYC).", "rev-vdW-DF2 single point on a slab in our DFT code, with a search for lower electronic states, 4 runs (124 to 151 atoms): 83 to 1,520 s each on 16 vCPUs (AMD EPYC).", "a search for a fragment's poses with the learned potential PET-MAD (127 atoms): 1,693 s on 16 vCPUs (Intel Xeon).", "a search for a step's saddles with the learned potential PET-MAD, 2 runs (127 to 151 atoms): 1,681 to 3,871 s each on 16 vCPUs (AMD EPYC, Intel Xeon).", "a search for a fragment's poses among spectators with the learned potential PET-MAD (151 atoms): 1,841 s on 16 vCPUs (AMD EPYC).", "rev-vdW-DF2 search for a saddle and its ends in our DFT code, with the learned potential PET-MAD choosing the steps (151 atoms): 2,053 s on 16 vCPUs (AMD EPYC).", "r²SCAN+rVV10 single point on a slab in our DFT code, with a search for lower electronic states, 2 runs (124 to 151 atoms): 403 to 439 s each on 16 vCPUs (AMD EPYC).", "optB88-vdW single point on a slab in our DFT code, with a search for lower electronic states, 2 runs (124 to 151 atoms): 129 to 150 s each on 16 vCPUs (AMD EPYC).", "RPBE single point on a slab in our DFT code, with a search for lower electronic states, 2 runs (124 to 151 atoms): 95 to 127 s each on 16 vCPUs (AMD EPYC).", "rev-vdW-DF2 force constants of an adsorbate by finite differences in our DFT code, 5 runs (151 atoms): 1,041 to 2,799 s each on 16 vCPUs (AMD EPYC, Intel Xeon)."]}